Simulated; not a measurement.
{"formula": "KSnMoF6", "space_group": "P3", "property": "orbital make-up of the electronic states", "method": {"name": "r²SCAN+U (U = 2.7 eV on Mo), with Löwdin's projections of the states", "program": "our DFT code", "known_error": "In our tests on eleven compounds of Cr to Ni, VASP's U, which acts on other orbitals than our DFT code's, gave the d states 1 to 9 points more of the valence edge, in one made the lowest empty state another band's, and moved the d states' centre up by up to 0.4 eV and the anion's p down by up to 0.6 in the five where those were compared, while another choice of orbitals often changes a share by 10 to 60% of itself."}, "notes": ["Our DFT code projects the states on free atoms' orbitals, made orthogonal by Löwdin's method, and our own script averages over energy, so counts and shares are approximate.", "A shell's centre is the mean energy of the middle 80% of its filled states, over all its element's atoms, and its marks are the means around their 10% and 90% points. Its count includes its share of the bonds, so a formally empty shell has one too.", "What a shell has below the lowest energy that is counted, as in the 2s bands of N, O and F, is left out, so its count can be short.", "Energies are from the valence-band top, and states are counted down to −12 eV, or −17 for K 3p and Sn 5s. A shell may have gaps between its marks, so its centre is a mean and needn't be a level. Weight in a distant band can pull a mark far out, and the centre too.", "The U lowers the filled states of the shell that it acts on and raises the empty ones, so these figures depend on its size.", "The shares of the highest filled and the lowest empty state are means over any states that are degenerate with them. Those within 0.3 eV can differ, since a flatter band nearby can outweigh that state.", "The rest of the states lies in shells that aren't named, such as most elements' outer s, or in no orbital, as between the atoms. Most metals' empty p shells aren't projected on, so their neighbours' counts and shares take in part of that weight.", "These states are calculated without spin–orbit coupling, which would split Sn 5p.", "The remaining notes are on the crystal's structure and ground state.", "The gap in r²SCAN+U may be too narrow, but a U on Mo or W can also open a gap in a crystal that is really a metal.", "r²SCAN+U can choose the wrong magnetic order, or give one to a crystal that really has none."], "structure": {"cell": {"a": 6.018, "c": 4.458}, "sites": [["K", "1a", 0, 0, 0], ["Sn", "1b", "1/3", "2/3", 0.4632], ["Mo", "1c", "2/3", "1/3", 0.337], ["F", "3d", 0.0251, 0.5731, 0.1268], ["F", "3d", 0.3349, 0.0994, 0.5558]], "relaxed_in": "r²SCAN+U (U = 2.7 eV on Mo)", "starting_structure": "a calculated one from the Alexandria database"}, "values": {"filled_shells": {"K 3p": {"electrons_per_atom": 6.0, "centre_eV": -11.81, "lower_mark_eV": -11.9, "upper_mark_eV": -11.7}, "Sn 5s": {"electrons_per_atom": 1.8, "centre_eV": -3.62, "lower_mark_eV": -7.4, "upper_mark_eV": -0.9}, "Sn 5p": {"electrons_per_atom": 0.8, "centre_eV": -4.26, "lower_mark_eV": -6.0, "upper_mark_eV": -0.8}, "Mo 4d": {"electrons_per_atom": 3.9, "centre_eV": -2.55, "lower_mark_eV": -5.9, "upper_mark_eV": -0.2}, "F 2p": {"electrons_per_atom": 5.6, "centre_eV": -4.3, "lower_mark_eV": -5.8, "upper_mark_eV": -3.0}}, "shares_within_0.3_eV_of_the_valence_band_top_percent": {"Mo 4d": 56, "F 2p": 34, "Sn 5s": 6, "Sn 5p": 3, "the rest": 2}, "shares_within_0.3_eV_of_the_conduction_band_bottom_percent": {"Sn 5p": 50, "Mo 4d": 26, "F 2p": 6, "the rest": 18}, "shares_of_the_highest_filled_state_percent": {"Mo 4d": 48, "F 2p": 39, "Sn 5s": 9, "Sn 5p": 3, "the rest": 2}, "shares_of_the_lowest_empty_state_percent": {"Sn 5p": 57, "Mo 4d": 16, "F 2p": 6, "the rest": 21}}, "ground_state": {"method": "r²SCAN+U", "program": "our DFT code", "energy_above_hull_meV_per_atom": 30, "magnetic_order": "antiferromagnetic"}, "notes_on_the_results": {"notes": ["The highest energy at which K 3p holds most of the states is −11.72 eV, and the next band begins 4.25 eV above that."]}, "run_times": {"this_property": ["Our DFT code, r²SCAN+U single point with density of states (18 atoms, 75 k-points, 847-point k-mesh for the density of states, spin-polarised): 92 s on 16 vCPUs (Intel Xeon)."]}}